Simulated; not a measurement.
{"formula": "CuGaGeTe4", "space_group": "I-4", "property": "Bader charges", "method": {"name": "r²SCAN+rVV10, with Bader's analysis of the density", "program": "our DFT code", "known_error": "In our tests on over 100 crystals, our DFT code's and VASP's mean charges of an element differed by 0.01 e in the median, and by about 0.3 e at most, in perchlorates, where our DFT code's match a calculation with all the electrons."}, "notes": ["A Bader charge is not an oxidation state: in a salt it's usually smaller, and in an alloy it also counts how the atoms share the space.", "Our own script averages the atoms' charges, and gives any maximum of the density on a bond between two like atoms of a non-metal or metalloid to those atoms.", "The values leave out spin–orbit coupling.", "The remaining notes are on the crystal's structure and ground state.", "r²SCAN+rVV10 puts Cu's and Ag's filled d levels too high, so such a compound's gap is typically 0.6 to 1.1 eV too narrow, and can close.", "With spin–orbit coupling a gap in r²SCAN+rVV10 is usually too narrow, so it needn't be nearer the real one than the gap without."], "values": {"mean_charges_e": {"Cu": 0.2, "Ga": 0.65, "Ge": 0.41, "Te": -0.32}, "mean_basin_volumes_Å3": {"Cu": 17.0, "Ga": 18.1, "Ge": 20.7, "Te": 36.7}}, "structure": {"cell": {"a": 5.891, "c": 11.668}, "sites": [["Cu", "2a", 0, 0, 0], ["Ga", "2c", 0, 0.5, 0.25], ["Ge", "2b", 0, 0, 0.5], ["Te", "8g", 0.2271, 0.2667, 0.868]], "relaxed_in": "r²SCAN+rVV10", "starting_structure": "a calculated one, made by putting other elements into a structure from the Materials Project or the Crystallography Open Database and relaxing it with the learned potential PET-OMat"}, "ground_state": {"method": "r²SCAN+rVV10", "program": "our DFT code", "energy_above_hull_meV_per_atom": 0, "magnetic_order": "none"}, "run_times": {"this_property": ["Our DFT code, r²SCAN+rVV10 single point with Bader charges (7 atoms, 200 k-points): 30 s on 4 vCPUs (AMD EPYC)."]}}